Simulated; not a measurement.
{"formula": "Gd4PtCd", "space_group": "F-43m", "property": "Bader charges", "method": {"name": "r²SCAN, with Bader's analysis of the density", "program": "our DFT code", "known_error": "In our tests on over 100 crystals, our DFT code's and VASP's mean charges of an element differed by 0.01 e in the median, and by about 0.3 e at most, in perchlorates, where our DFT code's match a calculation with all the electrons."}, "notes": ["Sites are numbered by element in the order of the structure's list, and are given only where an element's atoms differ by 0.05 e or more.", "A range is over the atoms of one site, which the magnetic order or its distortion makes unlike.", "A Bader charge is not an oxidation state: in a salt it's usually smaller, and in an alloy it also counts how the atoms share the space.", "Our own script averages the atoms' charges, and gives any maximum of the density on a bond between two like atoms of a non-metal or metalloid to those atoms.", "Electrons between the atoms, as in an electride, count as an atom's unless the density has a maximum there.", "The values leave out spin–orbit coupling.", "The remaining notes are on the crystal's structure and ground state.", "r²SCAN can choose the wrong magnetic order in a metal."], "caution": "The crystal's structure or ground state is in some doubt; see the notes after the results.", "structure": {"cell": {"a": 13.822}, "sites": [["Gd", "16e", 0.1015, 0.1015, 0.1015], ["Gd", "24f", 0.3139, 0, 0], ["Gd", "24g", 0.5589, 0.25, 0.25], ["Pt", "16e", 0.893, 0.893, 0.893], ["Cd", "16e", 0.33, 0.33, 0.33]], "relaxed_in": "r²SCAN", "starting_structure": "a calculated one from the Open Quantum Materials Database"}, "values": {"mean_charges_e": {"Gd": 0.94, "Pt": -2.43, "Cd": -1.33}, "charges_of_unlike_sites_e": {"Gd1": 1.26, "Gd2": {"from": 0.6, "to": 0.66}, "Gd3": 1.03}, "mean_basin_volumes_Å3": {"Gd": 24.5, "Pt": 34.0, "Cd": 33.0}}, "ground_state": {"method": "r²SCAN", "program": "our DFT code", "energy_above_hull_meV_per_atom": 3, "magnetic_order": "ferrimagnetic"}, "notes_on_the_results": {"notes": ["The remaining notes are on the crystal's structure and ground state.", "In its magnetic order, a distortion strains the crystal by up to 0.7% and shifts atoms by up to 0.04 Å, which is averaged out in the structure that is given."]}, "run_times": {"this_property": ["Our DFT code, r²SCAN single point with Bader charges (24 atoms, 5×5×5 k-mesh, spin-polarised): 6.9 min on 16 vCPUs (Intel Xeon)."]}}